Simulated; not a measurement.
{"material": "amorphous Si₅₁C₂₅H₁₉O₅ at 1.943 g/cm³", "family": "covalent amorphous films", "design": {"base": "Si", "second": "O", "second_percent": 5, "third": "H", "third_percent": 19, "fourth": "C", "fourth_percent": 25, "packing": 82}, "nominal_atomic_percent": {"C": 25.0, "H": 19.0, "O": 5.0, "Si": 51.0}, "method": "One cell of this glass, which learned potentials quenched from the melt and DFT then relaxed. One cell's values scatter about the glass's. Springs hindered gas molecules from forming while it was hot, and O from bonding to C or H. The density is an input. So fast a quench leaves far more dangling bonds than a real film has, and the composition may really crystallise or unmix. VASP then calculated the cells in r²SCAN+rVV10 at one k-point, without spin. A cell counts as relaxed if no force is over 0.15 eV/Å. A learned potential proposes how the ions follow a strain or a field, and directions in which it slides are pinned. That can leave one cell's modulus a fifth too high. The moduli are Voigt's averages, an upper bound. Neighbours are counted within 0.4 Å of the sum of their covalent radii but not across four-membered rings, and their means are over the atoms other than hydrogen. The mean bond length averages each kind of bond's median, and leaves out bonds to hydrogen. The formation energy is from the elements' crystals and molecules, whose runs had their own cutoff and k-meshes, with no correction. The electrons' responses are plain r²SCAN's. The spectrum is of independent electrons on a finer mesh, with the empty bands raised by HSE06's shift. The index is at 633 nm, from ε∞ in a finite field, with that spectrum's dispersion. A defect's absorption can pull a cell's index below √ε∞.", "check_against_measurements": {"summary": "Against measurements on deposited films, at their measured densities, this method's mean error, and its root-mean-square error in a change, were: Young's modulus 15% high and 31% (9 cases, and 4 with no value); index 31% high and 76% (10 cases, and 7 with no value); dielectric constant κ 4% low and 23% (13 cases, and 1 with no value). Over amorphous materials of all sorts, they were 1% high and 2% for 50 bond lengths, and 1% high and 13% for 53 coordination numbers. The index did no better than predicting no change. No formation energy or thermal conductivity was compared.", "properties": {"Young's modulus": {"bar": "missed, with an error in a change of 31%, against a bar of 22% and 143% for predicting no change", "least_change_taken_as_resolved": "37%"}, "dielectric constant κ": {"bar": "missed, with an error in a change of 23%, against a bar of 15% and 40% for predicting no change", "least_change_taken_as_resolved": "27%"}, "mean bond length": {"bar": "missed, with an error in a change of 2.7% among films, against a bar of 2% and 22% for predicting no change", "least_change_taken_as_resolved": "4%"}, "mean coordination number": {"bar": "missed, with an error in a change of 13% (15% among films), against a bar of 10% and 69% for predicting no change", "least_change_taken_as_resolved": "17%"}}, "failed": {"refractive index": "an error in a change of 76%, against a bar of 3.5% and 18% for predicting no change"}}, "atoms_in_the_cell": {"C": 29, "H": 22, "O": 6, "Si": 59}, "density_g_per_cm3": 1.943, "youngs_modulus_gpa": 83.273, "mean_coordination": 3.745, "mean_bond_length_angstrom": 2.015, "formation_energy_ev_per_atom": -0.004, "pressure_gpa": -4.601, "bulk_modulus_gpa": 39.918, "shear_modulus_gpa": 36.133, "hse06_gap_between_levels_at_gamma_ev": 0.147, "failures": ["It gave no response to a field. Its gap in r²SCAN is under 0.25 eV, which is too narrow for a finite field."], "structure_from_the_learned_potential": {"cubic_cell_side_angstrom": 12.198, "positions_angstrom": {"C": [[9.396, 1.595, 7.048], [8.958, 4.61, 7.043], [11.693, 3.367, 7.837], [3.766, 7.144, 1.625], [9.279, 4.068, 1.846], [11.512, 4.024, 11.734], [11.318, 7.195, 12.132], [11.474, 5.405, 2.558], [5.081, 5.724, 11.481], [10.83, 5.919, 9.316], [10.604, 3.359, 4.782], [11.543, 2.164, 2.128], [6.941, 3.376, 12.08], [6.074, 4.135, 4.408], [1.052, 7.949, 3.337], [0.255, 0.516, 4.202], [9.705, 0.31, 4.07], [11.886, 12.016, 7.399], [2.0, 5.844, 12.0], [8.806, 5.805, 11.558], [9.468, 1.647, 12.128], [6.948, 5.052, 9.291], [3.587, 10.487, 12.072], [7.307, 1.704, 2.536], [4.134, 4.164, 1.728], [1.352, 8.808, 10.822], [8.687, 5.902, 4.265], [4.541, 1.386, 0.527], [6.778, 5.822, 1.776]], "H": [[1.762, 1.376, 6.4], [8.928, 6.887, 3.836], [5.372, 11.857, 2.532], [8.809, 11.143, 11.844], [5.593, 12.002, 5.892], [2.298, 3.136, 12.062], [8.489, 11.518, 1.754], [10.578, 11.835, 1.486], [6.126, 8.336, 6.296], [4.435, 3.965, 9.385], [2.327, 3.654, 8.185], [8.753, 0.207, 9.821], [6.054, 8.632, 1.878], [3.853, 9.235, 9.61], [5.367, 2.094, 10.151], [4.481, 6.278, 8.913], [7.262, 11.405, 3.728], [3.553, 0.49, 10.345], [1.842, 11.21, 5.868], [1.046, 3.784, 5.564], [3.321, 3.845, 4.37], [11.991, 9.58, 1.567]], "O": [[4.66, 1.94, 3.351], [9.32, 3.597, 9.898], [6.892, 0.573, 11.497], [10.966, 1.594, 9.7], [5.878, 6.962, 3.851], [2.226, 2.123, 2.214]], "Si": [[5.72, 4.749, 0.645], [8.209, 7.594, 11.056], [7.869, 4.431, 10.746], [0.128, 10.303, 10.948], [6.56, 6.988, 6.738], [4.498, 3.592, 3.521], [9.878, 7.504, 8.99], [8.491, 0.27, 11.278], [0.735, 8.627, 9.074], [2.528, 10.424, 1.298], [11.676, 8.942, 2.883], [3.444, 0.071, 11.766], [2.211, 8.223, 1.908], [3.248, 9.073, 10.964], [11.86, 4.106, 6.013], [11.036, 1.53, 8.004], [7.43, 6.846, 8.928], [5.491, 1.093, 2.203], [7.625, 1.746, 7.86], [1.033, 12.097, 0.325], [10.413, 2.633, 10.855], [6.736, 0.762, 5.927], [8.585, 5.758, 1.221], [10.473, 8.606, 11.132], [10.199, 4.43, 8.414], [11.004, 0.914, 0.847], [10.633, 6.968, 1.732], [0.982, 5.939, 3.139], [0.319, 6.34, 8.491], [5.565, 7.277, 2.228], [10.672, 5.714, 11.185], [1.71, 7.164, 4.965], [0.985, 7.46, 12.105], [8.235, 2.682, 1.152], [5.578, 4.823, 6.206], [0.965, 0.207, 5.945], [7.17, 2.558, 4.404], [5.903, 1.892, 11.51], [1.053, 4.099, 8.797], [10.977, 1.719, 3.867], [0.918, 1.149, 2.477], [10.284, 8.2, 6.759], [0.749, 10.976, 8.708], [11.163, 11.185, 4.167], [9.01, 0.132, 5.885], [2.787, 5.541, 1.614], [10.684, 10.721, 6.463], [9.976, 4.684, 3.543], [8.205, 0.085, 2.986], [7.23, 4.083, 7.713], [12.005, 6.575, 6.23], [9.109, 3.071, 5.877], [1.156, 4.351, 11.194], [6.887, 5.621, 3.651], [5.124, 5.235, 9.762], [3.287, 2.654, 1.07], [3.763, 6.865, 11.883], [8.724, 6.313, 6.113], [11.129, 3.882, 1.43]]}}, "structure_relaxed_by_dft": {"cubic_cell_side_angstrom": 12.198, "positions_angstrom": {"C": [[9.381, 1.603, 7.053], [8.954, 4.614, 7.052], [11.689, 3.362, 7.842], [3.787, 7.14, 1.635], [9.277, 4.071, 1.837], [11.526, 3.999, 11.726], [11.328, 7.185, 12.143], [11.479, 5.403, 2.539], [5.115, 5.786, 11.469], [10.88, 5.896, 9.316], [10.607, 3.361, 4.789], [11.536, 2.154, 2.122], [6.927, 3.382, 12.065], [6.049, 4.142, 4.404], [1.039, 7.938, 3.322], [0.26, 0.504, 4.173], [9.701, 0.3, 4.062], [11.896, 12.035, 7.361], [2.015, 5.845, 11.998], [8.826, 5.777, 11.531], [9.426, 1.668, 12.119], [6.923, 5.019, 9.267], [3.462, 10.501, 0.031], [7.301, 1.711, 2.535], [4.131, 4.155, 1.712], [1.335, 8.815, 10.827], [8.682, 5.893, 4.275], [4.521, 1.386, 0.508], [6.781, 5.838, 1.763]], "H": [[1.795, 1.386, 6.358], [8.911, 6.877, 3.826], [5.386, 11.843, 2.484], [8.753, 11.156, 11.978], [5.566, 12.091, 5.794], [2.267, 3.136, 12.032], [8.485, 11.526, 1.747], [10.613, 11.838, 1.402], [6.272, 8.409, 6.311], [4.383, 3.932, 9.481], [2.329, 3.548, 8.173], [8.835, 0.052, 9.877], [6.069, 8.653, 1.895], [3.839, 9.383, 9.694], [5.323, 2.1, 10.147], [4.442, 6.222, 8.882], [7.249, 11.402, 3.734], [3.555, 0.404, 10.337], [1.862, 11.207, 5.846], [1.068, 3.843, 5.618], [3.278, 3.824, 4.351], [12.049, 9.614, 1.517]], "O": [[4.636, 1.93, 3.348], [9.33, 3.594, 9.873], [6.874, 0.562, 11.485], [10.969, 1.577, 9.692], [5.892, 6.959, 3.853], [2.205, 2.095, 2.17]], "Si": [[5.723, 4.762, 0.622], [8.301, 7.539, 10.932], [7.86, 4.406, 10.723], [0.214, 10.371, 10.955], [6.53, 7.006, 6.726], [4.476, 3.58, 3.52], [10.054, 7.557, 9.035], [8.475, 0.243, 11.299], [0.647, 8.637, 9.087], [2.86, 10.505, 1.717], [11.683, 8.967, 2.827], [3.388, 0.074, 11.779], [2.23, 8.234, 1.902], [3.213, 9.118, 11.019], [11.853, 4.103, 6.02], [11.013, 1.528, 7.994], [7.333, 6.827, 8.927], [5.486, 1.091, 2.202], [7.568, 1.719, 7.981], [0.934, 0.029, 0.184], [10.414, 2.611, 10.849], [6.72, 0.817, 5.966], [8.58, 5.75, 1.2], [10.53, 8.642, 11.157], [10.189, 4.421, 8.417], [10.981, 0.952, 0.785], [10.638, 6.971, 1.73], [1.002, 5.902, 3.081], [0.394, 6.306, 8.507], [5.581, 7.292, 2.229], [10.699, 5.687, 11.185], [1.588, 7.122, 4.918], [0.998, 7.473, 12.127], [8.215, 2.685, 1.145], [5.529, 4.858, 6.218], [0.99, 0.212, 5.916], [7.162, 2.56, 4.431], [5.897, 1.891, 11.486], [1.073, 4.042, 8.785], [10.964, 1.714, 3.862], [0.905, 1.103, 2.438], [10.246, 8.152, 6.762], [0.751, 10.978, 8.67], [11.159, 11.2, 4.149], [8.977, 0.15, 5.89], [2.818, 5.538, 1.591], [10.671, 10.748, 6.44], [9.97, 4.673, 3.544], [8.19, 0.082, 2.986], [7.191, 4.046, 7.662], [11.976, 6.562, 6.263], [9.102, 3.068, 5.903], [1.174, 4.354, 11.204], [6.885, 5.607, 3.639], [5.097, 5.21, 9.772], [3.306, 2.639, 1.081], [3.787, 6.905, 11.885], [8.689, 6.28, 6.134], [11.125, 3.868, 1.419]]}}, "run_times": ["melt and quenches on learned NEPs in LAMMPS, and an anneal on PET-MAD-S 1.6, 6 runs (115 to 117 atoms): 4,020 to 9,848 s each on 4 vCPUs (AMD EPYC, Intel Xeon).", "r²SCAN+rVV10 relaxation in VASP, 6 runs (115 to 117 atoms): 718 to 2,628 s each on 16 vCPUs (AMD EPYC).", "r²SCAN response to a field in VASP, 3 runs (115 to 116 atoms): 2,750 to 3,285 s each on 16 vCPUs (AMD EPYC).", "r²SCAN response to a field in VASP (again, by damped steps, as the Born charges had missed their sum rule), 2 runs (115 to 116 atoms): 4,584 to 5,386 s each on 16 vCPUs (AMD EPYC, Intel Xeon).", "r²SCAN+rVV10 force constants in VASP, 2 runs (115 to 116 atoms): 695 to 1,453 s each on 16 vCPUs (AMD EPYC).", "r²SCAN+rVV10 elastic constants in VASP, 6 runs (115 to 117 atoms): 1,478 to 4,013 s each on 16 vCPUs (AMD EPYC).", "HSE06 levels in VASP, 4 runs (115 to 116 atoms): 114 to 216 s each on 16 vCPUs (AMD EPYC).", "r²SCAN optical spectrum in VASP, 4 runs (115 to 116 atoms): 458 to 956 s each on 16 vCPUs (AMD EPYC).", "r²SCAN response to a field in VASP (again, by damped steps, as the Born charges had missed their sum rule), with no result: 7,881 s on 16 vCPUs (AMD EPYC).", "r²SCAN response to a field in VASP, with no result: 160 s on 16 vCPUs (AMD EPYC)."]}